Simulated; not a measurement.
{"formula": "Ba3Ag2Zn", "space_group": "P4/mmm", "property": "plasma frequency and Fermi velocity", "method": {"name": "r²SCAN", "program": "The DFT code and BoltzTraP2 26.3.1", "known_error": "In our tests on 28 metals, its plasma frequencies missed the measured ones by 13% in the median and were mostly too high, most of all in the magnets Fe and FeSn, at 1.7 and 2.6 times the measured."}, "notes": ["BoltzTraP2 interpolated the bands from 1656 irreducible k-points. The sums over the Fermi surface are at 300 K, without spin–orbit coupling. The plasma frequency is Drude's, unscreened. All electrons are taken to have one mean free path λ, which isn't calculated. Correlations that make electrons heavier are left out."], "values": {"plasma_frequency_eV": 3.7, "rms_fermi_velocity_1e5_m_per_s": 4.42, "resistivity_times_mean_free_path_1e-16_ohm_m2": 17.1, "lowest_plasma_frequency_eV": 3.56, "highest_plasma_frequency_eV": 3.77, "resistivity_times_mean_free_path_along_best_axis_1e-16_ohm_m2": 15.3, "resistivity_times_mean_free_path_along_worst_axis_1e-16_ohm_m2": 22.2}, "structure": {"cell": {"a": 4.062, "c": 12.399}, "sites": [["Ba", "1a", 0, 0, 0], ["Ba", "2g", 0, 0, 0.3363], ["Ag", "2h", 0.5, 0.5, 0.1666], ["Zn", "1d", 0.5, 0.5, 0.5]], "relaxed_in": "r²SCAN", "starting_structure": "a guess, made by putting other elements into a structure that a learned potential had relaxed, and scaling its cell"}, "ground_state": {"method": "r²SCAN", "program": "dft", "energy_above_hull_meV_per_atom": 41, "magnetic_order": "none"}, "notes_on_the_results": {"notes": ["The plasma frequency is 3.77 eV in the ab plane and 3.56 along c, with a root mean square of 3.70. On their own k-mesh, these sums have 0.92 states per eV and atom at the Fermi level.", "The resistivity times λ is 15.3 × 10⁻¹⁶ Ω m² in the ab plane and 22.2 along c, with a harmonic mean of 17.1.", "The remaining notes are on the crystal's structure and ground state.", "Another structure of this formula, one from Alexandria in space group Pnma, lies 14 meV per atom below the crystal."]}, "run_times": {"this_property": ["r²SCAN single point with band energies, 2 runs (6 atoms, 256 k-points): 18 s (bands at 50 k-points) and 25 s (bands at 112 k-points) on 4 vCPUs (Intel Xeon).", "r²SCAN single point with band energies, 7 runs (6 atoms, 256 k-points): from 8 s (bands at 320 k-points) to 36 s (bands at 1,656 k-points) on 16 vCPUs, summing to 1.9 min.", "BoltzTraP2, band interpolation and Boltzmann transport, 5 runs (6 atoms, 6 bands): from 6 s (50 irreducible k-points) to 27 s (1,656 irreducible k-points) on 4 vCPUs (AMD EPYC), summing to 55 s.", "Together these used 37 vCPU-minutes."]}}